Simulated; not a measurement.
{"step": "SiH4* + F* → SiH3* + HF*", "face": "tetragonal MoSi₂(110)", "about": "Part of a network of reactions for the thermal atomic layer deposition of MoSi2 on itself. The slab was cut from the crystal at rev-vdW-DF2's lattice (a = 3.215, c = 7.867 Å), and is 6.8 Å thick, with its lowest 50% of atoms held and Mo and Si outermost. In rev-vdW-DF2 its surface energy is 8% above that of the lowest face that was tried, (112), at chemical potentials midway between those of the film's equilibria with its two neighbouring solids. In rev-vdW-DF2's tests of this slab with Cl, CO and an adatom, a finer k-mesh than the energies' moved an energy of adsorption by up to 0.005 eV (0.2%), a wider cell (where the site was the same) by 0.007 eV (0.3%), and more held layers by 0.04 eV (2.1%), where the percentages are of those energies' mean size. The film is taken to be this form of the crystal, though it may grow in another, or be amorphous.", "method": "Plane-wave PAW DFT in our DFT code. rev-vdW-DF2 made the structures and vibrations, from starts that learned potentials proposed, and r²SCAN+rVV10, optB88-vdW and RPBE are single points on those structures. optB88-vdW is close kin to rev-vdW-DF2, so their agreement shows little, and RPBE has no dispersion, so it binds large fragments too weakly. A star marks what is adsorbed. Each fragment is alone in its cell on a clean face, where a film that grows is crowded and rough. Energies are electronic, with no zero-point energy unless they say so. The slab is Mo28Si56, with its lowest 42 atoms held, in a cell of 1.25 nm² by 22.5 Å, with a dipole correction. Its k-mesh is 2×2 shifted for structures and 3×3 for energies, which are extrapolated from a Gaussian smearing of 0.2 eV. Each energy had a search for lower electronic states. rev-vdW-DF2's also tested for a magnet, and the other methods have spin only where it found one. Wavenumbers are with the slab held still, so by the reduced mass the stretch of a bond to one of its atoms is too low, by up to about half where that atom is much the lighter. Reactants and products are each at their lowest found, and apart, from runs that aren't among those timed here. For a metal complex that any cycle doses, a whole silane, H2, O2, O3 and N2O, that is only among the forms in which it lands from the gas. Atoms count as bonded within 1.22 times the sum of their covalent radii plus 0.1 Å, and hollows of different stacking aren't told apart.", "search": "The learned potential PET-MAD began 18 scans and 40 guesses with the bonds half made, and refined the lowest, which it also tried at 24 other places. Another learned potential climbed from 32 copies of the lowest tops. DFT tried 3 of the lowest paths, and a lower one may exist. Moves between sites and conformers are taken to be faster than the step. One calculator jumped between all these structures, which is the likely cause of any warning on its trajectory's energy.", "known_errors": ["Against 15 barriers of small molecules on Ru, Rh, Ir and NiAl, derived from measurements (three are those of functionals that match molecular beams, one of them RPBE), the mean absolute error was 0.41 eV (46% of the mean size) in rev-vdW-DF2, 0.50 (55%) in r²SCAN+rVV10, 0.35 (39%) in optB88-vdW and 0.16 (18%) in RPBE. On average rev-vdW-DF2 put the 7 from the gas 0.56 eV (77%) too low, the 5 splittings on the surface 0.29 eV (31%) too low and the 3 recombinations 0.28 eV (22%) too high. In rev-vdW-DF2, 29 differences between them of over 0.2 eV (0.87 on average) were 58% off, and 86% had the right sign. So rev-vdW-DF2 missed our pass mark (0.2 eV and 25%, with differences under 50% off and 85% right in sign). RPBE met it. Trends between faces are barely tested. No measured case had a halogen, a precursor or a large ligand, or was on Mo or a silicide.", "A random 162 steps were searched again on PET-MAD alone, about three times as hard and from another seed. In rev-vdW-DF2 its top was over 0.1 eV lower (about 14% of a typical barrier) in 24, and that much higher in 11. Only 10 of the lower ones were converged saddles that lead to the products, and those were at most 0.5 eV lower.", "As a test of the program alone, VASP made r²SCAN+rVV10 single points on the same structures for 1099 steps of smaller fragments without spin. Its barriers differed from our DFT code's by a mean 0.004 eV (0.6% of their mean size), and by at most 0.03."], "outcome": "The top is a saddle that was converged on DFT's forces, with a negative curvature along its mode. DFT relaxations from its two sides gave the structures before and after it. Those could stop at 0.05 eV/Å, so either may be a shelf and no true minimum.", "top_above_the_reactants_eV": {"rev-vdW-DF2": 1.11, "r²SCAN+rVV10": 1.16, "optB88-vdW": 1.15, "RPBE": 1.09, "range": "0.07 eV, 6% of their mean size (0.05 eV without RPBE)"}, "reaction_energy_eV": {"rev-vdW-DF2": 0.96, "r²SCAN+rVV10": 1.02, "optB88-vdW": 0.98, "RPBE": 0.82, "range": "0.20 eV, 21% of their mean size (0.06 eV without RPBE)", "signs": "agree"}, "rates": {"about": "By transition-state theory, at kT/h over the highest in free energy of the top and the two sides, with no tunnelling, diffusion or count of equivalent paths. Where two fragments meet, a constant is per site, and is to be multiplied by both coverages. The adsorbate's atoms vibrate harmonically on a rigid slab, with imaginary modes and those under 50 cm⁻¹ raised to that, which understates the entropy of what is loosely bound.", "°C": [200, 300, 400], "forward": {"rev-vdW-DF2_zero_point_change_to_the_top_eV": -0.03, "rev-vdW-DF2_prefactor_over_the_top_at_300_°C_per_s": "3.6e+12", "log10_rate_constant_per_s": {"rev-vdW-DF2": [1.1, 3.1, 4.5], "r²SCAN+rVV10": [0.5, 2.6, 4.1], "optB88-vdW": [0.6, 2.7, 4.2], "RPBE": [1.3, 3.3, 4.7], "range": [0.8, 0.7, 0.6], "range_without_RPBE": [0.6, 0.5, 0.4]}}, "backward": {"rev-vdW-DF2_zero_point_change_to_the_top_eV": -0.12, "rev-vdW-DF2_prefactor_over_the_top_at_300_°C_per_s": "6.5e+11", "log10_rate_constant_per_s": {"rev-vdW-DF2": [11.5, 11.6, 11.6], "r²SCAN+rVV10": [11.6, 11.6, 11.6], "optB88-vdW": [11.3, 11.3, 11.4], "RPBE": [10.3, 10.6, 10.8], "range": [1.3, 1.0, 0.8], "range_without_RPBE": [0.3, 0.3, 0.2]}}}, "in_rev-vdW-DF2": {"apart": {"SiH4*": "Si to 2 Mo and 2 Si; H to 1 Mo (×2)", "F*": "F to 1 Mo", "HF*": "F to 1 Mo", "SiH3*": "Si to 1 Mo and 1 Si; H to 1 Mo"}, "along_the_path": {"before": {"eV_against_the_top_on_the_structures_mesh": -0.81, "parting_Si1–H4_Å": 1.64, "forming_H4–F6_Å": 2.61, "bonded": "Si to 1 Mo and 1 Si; H to 1 Si; H to 1 Mo; F to 1 Mo"}, "top": {"eV_against_the_top_on_the_structures_mesh": 0.0, "parting_Si1–H4_Å": 1.93, "forming_H4–F6_Å": 1.24, "bonded": "Si to 1 Mo and 1 Si; H to 1 Mo; F to 1 Mo"}, "after": {"eV_against_the_top_on_the_structures_mesh": -0.26, "parting_Si1–H4_Å": 2.52, "forming_H4–F6_Å": 0.96, "bonded": "Si to 1 Mo and 1 Si; H to 1 Mo; F to 1 Mo"}}, "at_the_top": {"bonds_to_the_slab_Å": {"Si1–Si(s)": [2.4], "Si1–Mo(s)": [2.57], "H5–Mo(s)": [1.81], "F6–Mo(s)": [2.18]}, "own_bonds_Å": {"Si1–H2": 1.5, "Si1–H3": 1.5, "Si1–H5": 1.75, "H4–F6": 1.24}, "bader_charge_e": -0.65, "bader_charges_e": {"Si1": 1.58, "H2": -0.62, "H3": -0.64, "H4": 0.18, "H5": -0.47, "F6": -0.68}, "work_function_eV": {"clean": 4.45, "with_it": 4.67}, "d_band_centre_of_the_bonded_atoms_when_clean_eV": -0.11, "largest_move_of_a_slab_atom_Å": 0.16, "wavenumbers_cm-1": "1065i 110 122 196 266 288 371 410 456 575 660 879 893 941 954 1552 2101 2115", "structure_Å": "Si1 0.00 0.00 2.12; H2 -0.98 0.71 3.01; H3 1.03 -0.70 2.95; H4 0.66 1.80 1.88; H5 -1.02 -1.37 1.71; F6 0.43 3.00 2.09; Si(s) 1.01 0.90 0.14; Mo(s) -0.76 -1.11 -0.06; Mo(s) 0.12 3.41 -0.03"}}, "run_times": ["a search for a fragment's poses with the learned potential PET-MAD (89 atoms): 346 s on 16 vCPUs (Intel Xeon).", "a search for a step's saddles with the learned potential PET-MAD (90 atoms): 2,038 s on 16 vCPUs (Intel Xeon).", "rev-vdW-DF2 search for a saddle and its ends in our DFT code, with the learned potential PET-MAD choosing the steps (90 atoms): 836 s on 16 vCPUs (AMD EPYC).", "rev-vdW-DF2 relaxation of a slab in our DFT code (84 atoms): 23 s on 16 vCPUs (AMD EPYC).", "rev-vdW-DF2 single point on a slab in our DFT code, with a search for lower electronic states, 3 runs (84 to 90 atoms): 35 to 537 s each on 16 vCPUs (AMD EPYC, Intel Xeon).", "r²SCAN+rVV10 single point on a slab in our DFT code, with a search for lower electronic states, 2 runs (84 to 90 atoms): 187 to 251 s each on 16 vCPUs (Intel Xeon).", "optB88-vdW single point on a slab in our DFT code, with a search for lower electronic states, 2 runs (84 to 90 atoms): 63 to 96 s each on 16 vCPUs (AMD EPYC, Intel Xeon).", "RPBE single point on a slab in our DFT code, with a search for lower electronic states, 2 runs (84 to 90 atoms): 101 s each on 16 vCPUs (Intel Xeon).", "searches for saddles and their ends with a learned potential, and not DFT (90 atoms): 14 s on one shared H100.", "rev-vdW-DF2 force constants of an adsorbate by finite differences in our DFT code (90 atoms): 1,186 s on 16 vCPUs (Intel Xeon)."]}